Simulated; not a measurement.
{"formula": "FeCoPt6", "space_group": "P4/mmm", "property": "orbital make-up of the electronic states", "method": {"name": "r²SCAN, with Löwdin's projections of the states", "program": "our DFT code", "known_error": "In our tests on 61 crystals, our DFT code and VASP agreed within 0.05 eV on a centre and 1 point on a share nine times in ten, but another choice of orbitals often changes a share by 10 to 60% of itself, and typically moves a centre by 0.1 eV, or by 0.3 for an early metal's d and 0.7 for a metal's p."}, "notes": ["Our DFT code projects the states on free atoms' orbitals, made orthogonal by Löwdin's method, and our own script averages over energy, so counts and shares are approximate.", "A shell's centre is the mean energy of the middle 80% of its filled states, over all its element's atoms, and its marks are the means around their 10% and 90% points. Its count includes its share of the bonds, so a formally empty shell has one too.", "Energies are from the Fermi level, and states are counted down to −12 eV. A shell may have gaps between its marks, so its centre is a mean and needn't be a level. Weight in a distant band can pull a mark far out, and the centre too.", "Densities of states are of both spins, and are converged to about 5%, except beside narrow peaks and in dips. Those at the Fermi level are averaged over about 0.1 eV, so beside a steep edge they take in its tail.", "The rest of the states lies in shells that aren't named, such as most elements' outer s, or in no orbital, as between the atoms. Most metals' empty p shells aren't projected on, so their neighbours' counts and shares take in part of that weight.", "These states are calculated without spin–orbit coupling, which would split Pt 5d.", "The remaining notes are on the crystal's structure and ground state.", "r²SCAN puts the magnetic metals Cr, Fe and Co too low in energy beside many of their compounds, so one that has been made can seem unstable, most of all where that element is among its competing phases.", "r²SCAN can give a metal moments that are too large, or that the real one lacks, and can choose the wrong order."], "caution": "The crystal's structure or ground state is in some doubt; see the notes after the results.", "structure": {"cell": {"a": 3.872, "c": 7.765}, "sites": [["Fe", "1a", 0, 0, 0], ["Co", "1b", 0, 0, 0.5], ["Pt", "1c", 0.5, 0.5, 0], ["Pt", "1d", 0.5, 0.5, 0.5], ["Pt", "4i", 0, 0.5, 0.2497]], "relaxed_in": "r²SCAN", "starting_structure": "a calculated one from the Alexandria database"}, "values": {"filled_shells": {"Fe 3d": {"electrons_per_atom": 6.4, "centre_eV": -4.06, "lower_mark_eV": -6.1, "upper_mark_eV": -1.2}, "Co 3d": {"electrons_per_atom": 7.5, "centre_eV": -2.84, "lower_mark_eV": -5.2, "upper_mark_eV": -0.6}, "Pt 5d": {"electrons_per_atom": 9.0, "centre_eV": -3.63, "lower_mark_eV": -6.2, "upper_mark_eV": -1.1}}, "states_at_the_fermi_level_per_eV_per_atom": 0.82, "mean_states_per_eV_per_atom_in_ranges_from_the_fermi_level": {"−1.5 to 0 eV": 1.01, "−0.3 to 0 eV": 0.84, "0 to 0.3 eV": 0.71, "0 to 1.5 eV": 0.82}, "shares_at_the_fermi_level_percent": {"Pt 5d": 75, "Co 3d": 8, "Fe 3d": 8, "the rest": 9}, "states_at_the_fermi_level_per_eV_per_atom_of_its_element": {"Fe 3d": 0.5, "Co 3d": 0.54, "Pt 5d": 0.83}}, "ground_state": {"method": "r²SCAN", "program": "our DFT code", "energy_above_hull_meV_per_atom": 2, "magnetic_order": "antiferromagnetic"}, "notes_on_the_results": {"notes": ["Within 1.5 eV of the Fermi level the density of states, per eV and atom and averaged over about 0.1 eV, is highest (1.96) at +0.90 eV. It stays above half of that from +0.73 to +1.08 eV. Within 1.5 eV of the Fermi level it is lowest (0.39) at +0.55 eV.", "The remaining notes are on the crystal's structure and ground state.", "In its magnetic order, a distortion strains the crystal by up to 0.2% and shifts atoms by up to 0.02 Å, which is averaged out in the structure that is given."]}, "run_times": {"this_property": ["Our DFT code, r²SCAN single point with density of states (16 atoms, 400 k-points, 1,377-point k-mesh for the density of states, spin-polarised): 2.1 min on 16 vCPUs (Intel Xeon)."]}}